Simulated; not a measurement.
{"material": "amorphous SiO₂/largely crystalline HfO₂ with an oxide layer of 75% Y and 25% Li", "family": "dipole layers between amorphous silica and largely crystalline hafnia", "design": {"dopant": "Li", "codopant": "Y", "share": 75}, "added_cations_1e14_per_cm2": {"Li": 1.81, "Y": 5.44}, "method": "Learned potentials made this structure. NEP89 quenched the two films, and PET-MAD relaxed them, and then, with every mass set to 25 u, melted the middle of the stack at 5000 K, held it at 3200 K for 4.5 ps, cooled it to 1400 K in 9 ps and then to 100 K, and relaxed it. r²SCAN at 500 eV (PAW, Γ point, dipole correction) then relaxed it for up to 12 steps, towards 0.12 eV/Å. Atoms tagged 0 stayed where the potentials put them, and those tagged 2 moved as one body. The undoped stacks' and crystalline oxides' values were calculated beforehand in the DFT code, with the same PAW files. A threshold shift is the vacuum step of a blank, which is the same stack with a layer of HfO₂, less this stack's.", "check_against_measurements": "This method missed its check: for six elements, differences between mean shifts were 0.32 V off, where 0.25 was allowed and predicting no change gives 0.44. That supports a large change's direction, and not its size. The other quantities are unchecked. No measured shift was compared for Li. Measured with Y alone, in other stacks: −0.14 V for 0.1 nm of its oxide, and −0.22 V for 0.7 nm (Zheng et al., IEEE Transactions on Electron Devices, 2022).", "limits": "There is no silicon channel, gate metal or fixed charge, and the layer was put at the interface by hand. The potentials have no explicit long-range electrostatics. PET-MAD's energies favour large dipoles more than r²SCAN's do, so it probably exaggerates differences between layers. The slab's free faces can set its gap. The melt's height is fixed by an assumed volume for each oxide, which the added thickness mostly repeats.", "note": "This is one small glass. Its step scatters from glass to glass by 0.6 to 1.2 V, depending on the layer, so only the mean of many is a prediction. A state's shares are as the DFT code divides it among the atoms, and another division would give other shares.", "zero_of_the_shifts": "The blank only adds HfO₂ to HfO₂, which should shift nothing, yet its vacuum step lies 0.26 ± 0.05 V from that of the stack with no layer, for an unknown cause. So the zero of these shifts is unsure by about that much, and those from the blank were mostly more negative than the measured ones.", "threshold_shift_of_all_cells_V": {"mean": -0.529, "standard_error": 0.073, "cells": 128, "mean_from_the_stack_with_no_layer": -0.265}, "r2SCAN": {"vacuum_step_hafnia_less_silica_eV": -0.715, "slab_gap_eV": 3.814, "highest_filled_state_shares": {"O": 0.96, "Si": 0.0, "Hf": 0.04, "Y": 0.0, "Li": 0.0}, "lowest_empty_state_shares": {"O": 0.54, "Si": 0.02, "Hf": 0.32, "Y": 0.08, "Li": 0.04}, "threshold_shift_V": -1.075, "largest_force_left_eV_per_angstrom": 0.096, "dopants": {"Li": {"effective_coordination_number": 2.76, "oxygen_bond_angstrom": 1.913, "share_of_its_oxygens_on_Si": 0.5, "share_of_its_oxygens_on_Hf": 0.67}, "Y": {"effective_coordination_number": 4.98, "oxygen_bond_angstrom": 2.256, "share_of_its_oxygens_on_Si": 0.4, "share_of_its_oxygens_on_Hf": 0.6}}, "Si_O_Si_bridges": 42, "oxygens_on_one_Si": 12, "O_O_bonds": 0}, "structure_from_the_learned_potentials": {"cell_angstrom": [10.5, 10.5, 29.0], "elements": "O O Si O Si O Si O O O O Si O Si O O Si O O O O O O Si O O O O Si O O O Si Si Si O O Si O O Si O Si O O Si Si O O Si O Si Si O Si Si O O O O O O O O O O O Si O O Si Si Hf O O Hf O Hf Hf O O O O O O Hf O Hf O O O O O Hf Hf O Hf Hf O O Hf Hf O O Hf Hf Hf O O Hf O Hf O O O O O O Hf Hf O O O Hf O Hf O O O O O O O O O O O O Hf O O O Hf Hf Y O Li O O Y O Y Y O O O Y O Y O Li O", "tags": "111000110001001010101111110011110111101001001100010100001011100110110101222222112212222211212222122111211211212111222212121211211121111121121121111111111111111111", "positions_angstrom": [[7.228, 2.603, 10.437], [3.342, 5.284, 10.249], [1.742, 7.614, 11.462], [10.055, 2.446, 9.126], [4.059, 4.326, 6.176], [10.076, 6.903, 7.967], [3.16, 5.178, 11.876], [7.803, 0.808, 12.463], [9.13, 8.247, 6.089], [6.52, 6.773, 7.93], [8.006, 0.011, 6.021], [4.432, 8.959, 10.746], [5.602, 4.932, 6.11], [1.937, 6.441, 5.868], [1.23, 7.516, 9.922], [5.473, 0.71, 6.758], [6.047, 5.696, 12.324], [7.048, 4.171, 8.162], [9.444, 6.433, 11.685], [9.766, 10.467, 7.874], [9.118, 0.325, 10.32], [5.545, 8.063, 10.031], [3.689, 1.451, 10.972], [3.028, 0.771, 9.594], [4.898, 3.351, 9.465], [1.023, 8.58, 12.472], [3.003, 5.303, 5.33], [2.064, 6.485, 7.493], [9.163, 0.046, 11.918], [5.551, 1.937, 15.494], [2.108, 3.283, 9.294], [4.472, 5.994, 12.377], [3.913, 1.186, 6.602], [8.347, 7.531, 11.5], [6.442, 3.818, 9.69], [5.12, 9.987, 11.879], [1.794, 6.085, 12.15], [9.46, 9.825, 6.384], [6.436, 4.994, 10.869], [7.665, 1.368, 8.215], [1.809, 9.397, 6.125], [8.074, 7.769, 9.918], [6.841, 5.403, 7.107], [6.835, 9.361, 8.134], [8.663, 8.984, 12.192], [0.893, 2.503, 9.966], [6.793, 7.977, 8.989], [0.389, 10.054, 5.6], [3.007, 0.001, 5.892], [4.96, 4.829, 18.587], [3.948, 2.685, 5.883], [3.483, 4.108, 9.18], [1.074, 7.456, 8.328], [0.328, 6.162, 5.563], [9.141, 1.09, 8.89], [9.542, 6.713, 6.441], [0.527, 3.538, 14.153], [3.537, 4.511, 7.656], [2.947, 3.784, 12.589], [5.726, 2.117, 12.554], [3.306, 8.09, 11.443], [3.166, 1.264, 8.047], [1.465, 8.93, 7.688], [0.518, 3.149, 11.375], [3.692, 9.812, 9.584], [2.218, 7.992, 5.363], [10.433, 0.586, 12.693], [7.292, 2.307, 12.057], [8.254, 5.712, 6.327], [1.472, 0.958, 10.062], [6.946, 0.243, 7.264], [4.58, 1.014, 12.272], [9.889, 8.798, 23.233], [2.885, 2.301, 21.664], [8.134, 4.705, 23.66], [8.137, 0.891, 22.145], [9.883, 2.303, 21.661], [4.636, 0.891, 22.148], [5.685, 4.071, 15.45], [8.14, 1.254, 20.002], [2.885, 7.548, 21.648], [1.137, 9.943, 23.665], [8.654, 1.746, 15.232], [8.14, 9.947, 23.666], [9.887, 5.021, 21.845], [6.387, 8.8, 23.237], [6.385, 10.275, 21.856], [1.138, 6.136, 22.128], [6.205, 4.945, 13.776], [6.459, 4.271, 18.877], [4.633, 9.946, 23.67], [9.705, 6.512, 17.848], [9.892, 7.549, 21.645], [2.887, 3.554, 23.246], [6.386, 3.557, 23.241], [8.134, 2.261, 23.617], [10.369, 2.437, 15.779], [9.885, 3.555, 23.243], [9.888, 10.275, 21.849], [2.836, 1.259, 17.61], [3.456, 1.611, 15.706], [8.059, 5.106, 17.957], [4.638, 2.259, 23.621], [8.18, 3.439, 12.717], [6.505, 7.468, 19.392], [1.137, 0.89, 22.143], [10.03, 2.099, 19.514], [5.35, 8.949, 18.753], [1.136, 7.5, 23.604], [9.778, 7.723, 19.587], [1.137, 4.699, 23.661], [0.771, 5.055, 18.491], [0.797, 6.357, 19.999], [4.733, 1.009, 19.978], [6.387, 5.022, 21.84], [8.139, 7.506, 23.599], [6.382, 2.302, 21.661], [2.888, 5.019, 21.847], [2.947, 2.064, 19.499], [8.137, 6.14, 22.126], [0.493, 9.036, 18.802], [4.638, 4.703, 23.662], [9.303, 3.892, 18.962], [2.886, 8.797, 23.236], [1.2, 0.95, 19.99], [7.158, 0.653, 15.675], [1.132, 2.256, 23.618], [2.954, 6.994, 15.083], [7.939, 8.95, 19.573], [7.358, 9.29, 15.071], [6.389, 7.552, 21.647], [2.193, 5.925, 17.434], [1.481, 1.29, 15.243], [10.344, 1.405, 17.604], [6.938, 0.614, 17.573], [0.252, 4.162, 16.681], [4.64, 7.506, 23.599], [3.486, 3.518, 15.49], [6.48, 0.03, 19.347], [2.886, 10.274, 21.852], [7.472, 4.264, 16.264], [4.801, 6.2, 19.488], [4.637, 6.138, 22.126], [1.098, 10.232, 17.417], [8.891, 7.788, 15.986], [1.29, 3.364, 19.4], [6.93, 9.106, 13.193], [8.146, 6.287, 19.984], [6.956, 7.087, 12.344], [1.741, 5.206, 15.297], [3.913, 3.693, 18.937], [9.934, 4.614, 12.574], [1.378, 8.465, 14.587], [10.488, 6.744, 14.872], [7.145, 6.934, 17.545], [4.928, 5.27, 16.981], [3.671, 7.43, 17.043], [3.614, 0.946, 13.598], [1.61, 1.962, 12.923], [2.616, 9.298, 16.473], [7.012, 3.055, 20.125], [10.377, 9.349, 16.068]]}, "structure_after_r2SCAN": {"cell_angstrom": [10.5, 10.5, 29.0], "elements": "O O Si O Si O Si O O O O Si O Si O O Si O O O O O O Si O O O O Si O O O Si Si Si O O Si O O Si O Si O O Si Si O O Si O Si Si O Si Si O O O O O O O O O O O Si O O Si Si Hf O O Hf O Hf Hf O O O O O O Hf O Hf O O O O O Hf Hf O Hf Hf O O Hf Hf O O Hf Hf Hf O O Hf O Hf O O O O O O Hf Hf O O O Hf O Hf O O O O O O O O O O O O Hf O O O Hf Hf Y O Li O O Y O Y Y O O O Y O Y O Li O", "tags": "111000110001001010101111110011110111101001001100010100001011100110110101222222112212222211212222122111211211212111222212121211211121111121121121111111111111111111", "positions_angstrom": [[7.316, 2.594, 10.408], [3.366, 5.16, 10.328], [1.799, 7.669, 11.435], [10.055, 2.446, 9.126], [4.059, 4.326, 6.176], [10.076, 6.903, 7.967], [3.244, 5.221, 11.96], [7.849, 0.784, 12.436], [9.13, 8.247, 6.089], [6.52, 6.773, 7.93], [8.006, 0.011, 6.021], [4.482, 8.982, 10.689], [5.602, 4.932, 6.11], [1.937, 6.441, 5.868], [1.284, 7.532, 9.91], [5.473, 0.71, 6.758], [6.139, 5.632, 12.296], [7.048, 4.171, 8.162], [9.561, 6.348, 11.573], [9.766, 10.467, 7.874], [9.107, 0.281, 10.282], [5.536, 8.007, 10.004], [3.743, 1.481, 10.929], [3.041, 0.777, 9.584], [4.934, 3.305, 9.425], [1.058, 8.582, 12.48], [3.003, 5.303, 5.33], [2.064, 6.485, 7.493], [9.18, -0.008, 11.876], [5.817, 1.519, 15.312], [2.109, 3.27, 9.214], [4.592, 6.048, 12.328], [3.913, 1.186, 6.602], [8.461, 7.451, 11.429], [6.477, 3.779, 9.671], [5.281, 10.022, 11.703], [1.911, 6.178, 12.163], [9.46, 9.825, 6.384], [6.472, 4.954, 10.831], [7.665, 1.368, 8.215], [1.809, 9.397, 6.125], [8.094, 7.739, 9.878], [6.841, 5.403, 7.107], [6.835, 9.361, 8.134], [8.719, 8.917, 12.128], [0.904, 2.54, 9.959], [6.793, 7.977, 8.989], [0.389, 10.054, 5.6], [3.007, 0.001, 5.892], [5.399, 4.34, 18.431], [3.948, 2.685, 5.883], [3.508, 4.064, 9.177], [1.074, 7.456, 8.328], [0.328, 6.162, 5.563], [9.141, 1.09, 8.89], [9.542, 6.713, 6.441], [0.649, 3.17, 14.079], [3.537, 4.511, 7.656], [2.972, 3.926, 12.847], [5.808, 2.173, 12.467], [3.353, 8.184, 11.464], [3.166, 1.264, 8.047], [1.465, 8.93, 7.688], [0.64, 3.198, 11.379], [3.705, 9.819, 9.542], [2.218, 7.992, 5.363], [10.471, 0.538, 12.594], [7.41, 2.307, 12.029], [8.254, 5.712, 6.327], [1.501, 0.986, 10.097], [6.946, 0.243, 7.264], [4.729, 1.008, 12.157], [10.347, 8.294, 23.036], [3.344, 1.797, 21.467], [8.592, 4.201, 23.463], [8.596, 0.387, 21.948], [10.342, 1.799, 21.464], [5.094, 0.387, 21.951], [5.976, 3.686, 15.286], [8.598, 0.718, 19.819], [3.344, 7.045, 21.451], [1.595, 9.439, 23.468], [8.909, 1.258, 15.116], [8.598, 9.443, 23.468], [10.346, 4.518, 21.648], [6.846, 8.296, 23.04], [6.844, 9.772, 21.658], [1.597, 5.633, 21.931], [6.278, 4.837, 13.716], [6.911, 3.789, 18.641], [5.092, 9.443, 23.473], [10.126, 6.052, 17.671], [10.35, 7.045, 21.448], [3.346, 3.05, 23.049], [6.845, 3.054, 23.044], [8.593, 1.757, 23.42], [10.596, 1.996, 15.666], [10.344, 3.052, 23.046], [10.347, 9.772, 21.652], [3.191, 0.734, 17.444], [3.727, 1.219, 15.548], [8.537, 4.58, 17.711], [5.097, 1.755, 23.424], [8.298, 3.421, 12.713], [6.957, 6.952, 19.203], [1.595, 0.386, 21.946], [10.455, 1.599, 19.345], [5.814, 8.444, 18.574], [1.595, 6.997, 23.406], [10.218, 7.236, 19.403], [1.596, 4.195, 23.464], [1.174, 4.559, 18.338], [1.241, 5.862, 19.815], [5.153, 0.49, 19.794], [6.845, 4.519, 21.643], [8.598, 7.003, 23.402], [6.84, 1.798, 21.464], [3.347, 4.516, 21.65], [3.382, 1.557, 19.32], [8.596, 5.636, 21.929], [0.994, 8.51, 18.644], [5.097, 4.2, 23.464], [9.67, 3.376, 18.86], [3.345, 8.294, 23.038], [1.636, 0.447, 19.794], [7.391, 0.237, 15.568], [1.591, 1.752, 23.421], [3.211, 6.477, 14.914], [8.4, 8.438, 19.346], [7.589, 8.85, 15.033], [6.847, 7.048, 21.45], [2.576, 5.377, 17.249], [1.748, 0.962, 15.106], [10.687, 0.894, 17.439], [7.261, 0.257, 17.461], [0.444, 3.73, 16.576], [5.099, 7.002, 23.402], [3.796, 3.126, 15.451], [6.903, -0.468, 19.201], [3.345, 9.77, 21.655], [7.795, 3.802, 16.02], [5.259, 5.668, 19.392], [5.096, 5.634, 21.929], [1.471, 9.755, 17.266], [9.142, 7.35, 15.865], [1.72, 2.853, 19.182], [7.092, 8.692, 13.242], [8.599, 5.788, 19.784], [7.104, 6.982, 12.322], [2.105, 4.634, 15.12], [4.37, 3.175, 18.744], [10.08, 4.65, 12.758], [1.62, 7.926, 14.461], [10.609, 6.201, 14.585], [7.571, 6.404, 17.346], [5.304, 4.851, 16.845], [3.974, 6.932, 16.841], [3.768, 0.811, 13.445], [1.7, 1.759, 12.779], [2.941, 8.814, 16.232], [7.526, 2.593, 19.916], [10.712, 8.823, 15.955]]}, "run_times": ["melt and quench of 2 cells with the learned potential PET-MAD, 64 runs (162 atoms): 1,920 to 5,790 s each on 4 vCPUs (AMD EPYC, Intel Xeon).", "r²SCAN relaxation, 128 runs (162 atoms): 92 to 1,271 s each on 16 vCPUs (AMD EPYC, Intel Xeon).", "HSE06 single point, 4 runs (162 atoms): 438 to 804 s each on 16 vCPUs (AMD EPYC, Intel Xeon)."]}